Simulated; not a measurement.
{"formula": "ThNi2B2C", "space_group": "I4/mmm", "property": "surface energy and work function", "of": {"face": "(1 0 1)", "terminations": ["Ni, with B at 0.35 Å beneath it as cut", "Th, with Ni at 0.87 Å beneath it as cut"]}, "method": {"name": "r²SCAN on a slab", "program": "dft", "known_error": "In our r²SCAN tests, work functions were 0.2 eV too low on average and up to 0.7 (37 faces of 16 crystals), and five elements' mean surface energies within 21% of measurement; compounds' are untested."}, "notes": ["The slab has no spin, so any moment that Ni would take up at the face is left out.", "The surface stress is rough: in our test on one face of a metal, it went from 0.8 to 1.9 N/m with the mesh and the thickness.", "The cut breaks 20.2 Th–Ni (3.12 Å), 10.1 Ni–B (2.10 Å), 10.1 Ni–Ni (2.61 Å), 10.1 Th–C (2.61 Å) and 5.0 Th–Th (3.69 Å) bonds per nm², besides 25.2 Th–B (3.01 to 3.53 Å) contacts, for the two new faces together.", "The slab's two sides differ, so its energy and stress are their means, and any pair of numbers is in the order of the terminations.", "The slab is bare and stoichiometric. A learned potential (PET-OMat) chose its cut and starting positions, from which r²SCAN relaxed it, with its middle held. A reconstruction may have been missed, and no other thickness was tried.", "The values leave out spin–orbit coupling."], "structure": {"cell": {"a": 3.69, "c": 10.083}, "sites": [["Th", "2a", 0, 0, 0], ["Ni", "4d", 0, 0.5, 0.25], ["B", "4e", 0, 0, 0.3504], ["C", "2b", 0, 0, 0.5]], "relaxed_in": "r²SCAN", "starting_structure": "a calculated one from the Materials Project", "slab": {"atoms": 30, "thickness_A": 17.3, "surface_cell": {"a": 3.69, "b": 5.68, "gamma": 109.0}}}, "values": {"mean_surface_energy_J_per_m2": 2.09, "work_function_eV": [4.72, 2.63], "mean_tensile_surface_stress_averaged_over_directions_N_per_m": 0.9, "outer_atoms_move_out_from_slab_middle_A": [{"Ni": -0.38}, {"Th": -0.16}]}, "ground_state": {"method": "r²SCAN", "program": "dft", "energy_above_hull_meV_per_atom": 0, "magnetic_order": "none"}, "notes_on_the_results": {"notes": ["Another cut of this face gives 1.97 J/m²."]}, "run_times": {"this_property": ["The learned potential PET-OMat, first guess at the structure, which DFT may not use (6 atoms): 9 s on 4 vCPUs (AMD EPYC).", "The learned potential PET-OMat, screening and relaxations of candidate slabs, 3 runs (at most 112 atoms): from 39 s (1 face) to 3.9 min (12 faces) on 16 vCPUs (AMD EPYC), summing to 5.5 min.", "r²SCAN relaxation in a fixed cell, 4 runs (cell with vacuum): from 22 s (18 atoms, 100 k-points, 5 steps) to 2.1 min (60 atoms, 35 k-points, 6 steps) on 16 vCPUs (AMD EPYC), summing to 4.0 min.", "r²SCAN single point, 5 runs: from 11 s (18 atoms, 225 k-points, cell with vacuum) to 2.6 min (60 atoms, 80 k-points, cell with vacuum) on 16 vCPUs (AMD EPYC), summing to 5.5 min.", "r²SCAN single point, 3 runs (6 atoms): from 40 s (2,925 k-points) to 75 s (3,080 k-points) on 4 vCPUs (AMD EPYC), summing to 2.9 min.", "Together these used 4.2 vCPU-hours.", "These runs were for 4 cuts of its faces together."]}}